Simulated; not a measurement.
{"formula": "CaCr2O4", "space_group": "Pmmn", "property": "dielectric response", "method": {"name": "r²SCAN+U (U = 1 eV on Cr) finite displacements for the vibrations and the Born charges, by forces and Berry phases, and HSE06 perturbation theory for the electronic permittivity, at 0 K, in its magnetic order", "program": "dft", "known_error": "In our tests of this method on magnetic insulators in which HSE06 gave a value, most of them with a U, the electronic permittivity was typically 5% from the measured one (12 crystals, whose mean errors reached 10%), and the static one typically 7% (15, many measured at room temperature, whose mean errors reached 21%)."}, "notes": ["Perturbation theory here doesn't take r²SCAN with spin, so the electronic permittivity is HSE06's, on the same structure.", "The indices and the reflectance, at normal incidence, hold well below the gap and above the vibrations, and the polarisability is by Clausius and Mossotti's relation. A single permittivity is a mean over directions, and the single index and the reflectance follow from the mean electronic permittivity. The principal indices are listed lowest first, and the birefringence is their spread.", "Tensors have x along a and y in the plane of a and b, and a Born tensor is that of the atom at its site's listed position, with a row for each direction of the field. An element's sites are numbered in the structure's order.", "The listed frequencies are harmonic, at Γ and transverse, with each degenerate set given once. Stability away from Γ wasn't calculated.", "The remaining notes are on the crystal's structure and ground state.", "A real form can lie above another if it is made at high pressure or temperature. DFT can also misrank two forms, as r²SCAN puts rutile above anatase, and hcp Co above bcc.", "In our tests on oxides, the gap in r²SCAN with a U missed measured ones by 0.5 eV on average, and was about as often too wide as too narrow.", "r²SCAN+U can choose the wrong magnetic order, or give one to a crystal that really has none."], "values": {"static_permittivity": 9.52, "electronic_permittivity": 3.96, "ionic_permittivity": 5.56, "refractive_index": 1.99, "principal_refractive_indices": [1.837, 2.058, 2.069], "birefringence": 0.232, "reflectance_below_the_gap": 0.11, "electronic_polarisability_Å3_per_formula_unit": 9.72, "static_permittivity_tensor": [[10.8, 0, 0], [0, 7.91, 0], [0, 0, 9.86]], "electronic_permittivity_tensor": [[4.24, 0, 0], [0, 3.38, 0], [0, 0, 4.28]], "born_charges_e": [{"site": "Ca1", "mean": 2.63, "tensor": [[1.98, 0, 0], [0, 3.78, 0], [0, 0, 2.12]]}, {"site": "Ca2", "mean": 2.6, "tensor": [[2.03, 0, 0], [0, 3.75, 0], [0, 0, 2.02]]}, {"site": "Cr1", "mean": 2.86, "tensor": [[3.65, 0.06, 0.21], [0.02, 1.44, 0.03], [0.22, -0.12, 3.49]]}, {"site": "Cr2", "mean": 2.83, "tensor": [[3.4, 0, 0], [0, 1.49, -0.03], [0, 0.12, 3.59]]}, {"site": "O1", "mean": -2.08, "tensor": [[-2.22, 0, 0], [0, -1.61, -0.27], [0, -0.24, -2.42]]}, {"site": "O2", "mean": -2.11, "tensor": [[-2.25, 0, 0], [0, -1.55, -0.23], [0, -0.24, -2.52]]}, {"site": "O3", "mean": -2.06, "tensor": [[-2.3, 0.04, 0.09], [-0.02, -1.77, 0], [0.13, 0, -2.11]]}], "infrared_active_frequencies_cm-1": [80, 148, 169, 187, 189, 209, 236, 236, 268, 274, 274, 305, 325, 361, 367, 408, 411, 422, 453, 456, 462, 464, 471, 479, 492, 494, 510, 511, 532, 539, 543, 567, 576, 601, 606, 678], "permittivity_that_each_adds": [0.0, 0.52, 0.0, 0.19, 0.01, 0.03, 0.0, 0.01, 0.19, 0.01, 0.0, 0.0, 0.97, 0.0, 0.0, 0.12, 0.0, 0.01, 0.14, 0.0, 0.03, 1.19, 1.46, 0.01, 0.07, 0.02, 0.0, 0.02, 0.02, 0.0, 0.03, 0.23, 0.13, 0.0, 0.13, 0.0], "other_optical_frequencies_cm-1": [57, 135, 162, 206, 213, 219, 220, 251, 263, 294, 304, 306, 307, 322, 328, 340, 416, 425, 432, 435, 436, 441, 442, 442, 444, 447, 457, 462, 463, 466, 467, 467, 472, 476, 483, 498, 503, 526, 545, 577, 582, 604, 605, 620, 631], "highest_polar_longitudinal_frequency_cm-1": 717}, "structure": {"origin_choice": 2, "cell": {"a": 5.852, "b": 11.034, "c": 5.075}, "sites": [["Ca", "2a", 0.25, 0.25, 0.1488], ["Ca", "2b", 0.25, 0.75, 0.4619], ["Cr", "4c", 0, 0, 0], ["Cr", "4e", 0.25, 0.0088, 0.5101], ["O", "4e", 0.25, 0.0985, 0.8439], ["O", "4e", 0.25, 0.5881, 0.18], ["O", "8g", 0.0031, 0.6006, 0.6647]], "relaxed_in": "r²SCAN+U (U = 1 eV on Cr)", "starting_structure": "a measured one from the Crystallography Open Database"}, "ground_state": {"method": "r²SCAN+U", "program": "dft", "energy_above_hull_meV_per_atom": 11, "magnetic_order": "antiferromagnetic"}, "notes_on_the_results": {"notes": ["Of the 5.56 that the ions add to the mean permittivity, 1.46 comes from the vibration at 471 cm⁻¹ (kinetic energy 64% O and 36% Cr), 1.19 from that at 464 cm⁻¹ (69% O and 30% Cr) and 0.97 from that at 325 cm⁻¹ (72% Ca and 19% O). The lowest vibration that adds 0.1 or more is at 148 cm⁻¹ (76% Ca and 18% Cr), and adds 0.52. The polar vibrations' mean frequency, weighted by what each adds and taken over inverse squares, is 309 cm⁻¹.", "The lowest optical vibration's kinetic energy is 64% Cr and 36% O, and the highest one's 72% O and 28% Cr.", "The structure's symmetry forbids piezoelectricity.", "For comparison, the crystal was relaxed again and calculated wholly in PBEsol, with a U of 2.8 eV on Cr. Its volume there is 1.1% smaller. Its gap on the k-mesh is then 2.85 eV. That gives a mean electronic permittivity of 4.67 and a static one of 10.3, with the lowest vibration at 56 cm⁻¹. That relaxation, and any run in PBEsol with phonons or Berry phases, count in this record's times, but not in its values.", "The remaining notes are on the crystal's structure and ground state.", "The crystal lies 11 meV per atom above another structure of this formula, a measured one (COD 2002210) in space group Pnma."]}, "run_times": {"this_property": ["r²SCAN+U finite-difference Γ-point phonons with their ground state (56 atoms, 16 k-points, spin-polarised): 20 min on 16 vCPUs (AMD EPYC).", "r²SCAN+U single point with Berry-phase polarisation, 28 runs (56 atoms, 24 k-points, spin-polarised): 32 s to 1.7 min each on 16 vCPUs, summing to 26 min.", "HSE06 single point (56 atoms, 4 k-points, spin-polarised): 57 s on 16 vCPUs (AMD EPYC).", "HSE06 DFPT permittivity and Born charges with their ground state (56 atoms, 4 k-points, further k-points of its own for the field's response, spin-polarised): 12 min on 32 vCPUs (AMD EPYC).", "PBEsol+U single point (56 atoms, 16 k-points, spin-polarised): 62 s on 4 vCPUs (AMD EPYC).", "PBEsol+U single point (56 atoms, 60 k-points, spin-polarised): 25 s on 16 vCPUs (AMD EPYC).", "PBEsol+U relaxation (56 atoms, 16 k-points, spin-polarised, 6 steps): 26 s on 16 vCPUs (AMD EPYC).", "PBEsol+U single point with band energies, 4 runs (56 atoms, 60 k-points, spin-polarised): from 42 s (bands at 18 k-points) to 94 s (bands at 56 k-points) on 16 vCPUs (AMD EPYC), summing to 4.0 min.", "PBEsol+U DFPT Γ-point phonons, permittivity and Born charges with their ground state (56 atoms, 24 k-points, further k-points of its own for the field's response, spin-polarised): 8.0 min on 16 vCPUs (AMD EPYC).", "Together these used 22 vCPU-hours."]}}